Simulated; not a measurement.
{"material": "amorphous Si₆₄Mg₂₇Ti₉ oxide", "family": "silicate glasses and oxynitrides", "design": {"base": "Si", "second": "Mg", "second_percent": 27, "third": "Ti", "third_percent": 9, "fourth": null, "fourth_percent": 0, "nitrogen": 0}, "nominal_atomic_percent": {"Mg": 9.89, "O": 63.37, "Si": 23.44, "Ti": 3.3}, "method": "One cell of this glass, which learned potentials quenched from the melt and DFT then relaxed. One cell's values scatter about the glass's. Springs kept the hot anions from pairing. So fast a quench leaves more disorder than a real glass has, and the composition may really crystallise or unmix. VASP then calculated the cells in r²SCAN+rVV10 at one k-point, without spin. A cell counts as relaxed if no force is over 0.15 eV/Å. A learned potential proposes how the ions follow a strain or a field, and directions in which it slides are pinned. That can leave one cell's modulus a fifth too high. The moduli are Voigt's averages, an upper bound. Neighbours are counted within 1.32 times the cation's usual distance to its three nearest anions, and their means are over the cations. The mean bond length averages each kind of bond's median. The formation energy is from the elements' crystals and molecules, whose runs had their own cutoff and k-meshes, with no correction. The electrons' responses are plain r²SCAN's. The spectrum is of independent electrons on a finer mesh, with the empty bands raised by HSE06's shift. Tauc's line is fitted where α is 30,000 to 100,000 per cm, and no gap is given where it ends well below the cells' lowest transitions. The index is at 633 nm, from ε∞ in a finite field, with that spectrum's dispersion.", "check_against_measurements": {"summary": "Against measurements on dense films and bulk glasses of oxides and oxynitrides, this method's mean error, and its root-mean-square error in a change, were: density 1% low and 5% (45 cases); Young's modulus 18% low and 21% (29 cases); index 1% high and 3% (34 cases); dielectric constant κ 3% low and 37% (76 cases); Tauc gap 13% low and 23% (31 cases, and 1 with no value). Over amorphous materials of all sorts, they were 1% high and 2% for 50 bond lengths, and 1% high and 13% for 53 coordination numbers. No formation energy or thermal conductivity was compared.", "properties": {"density": {"bar": "met", "least_change_taken_as_resolved": "12%"}, "Young's modulus": {"bar": "missed, with an error in a change of 21% (23% among films), against a bar of 11% and 64% for predicting no change", "least_change_taken_as_resolved": "26%"}, "refractive index": {"bar": "missed, with an error in a change of 4.1% among films, against a bar of 3.5% and 19% for predicting no change", "least_change_taken_as_resolved": "7%"}, "dielectric constant κ": {"bar": "missed, with an error in a change of 37% (45% among films), against a bar of 15% and 90% for predicting no change", "least_change_taken_as_resolved": "57%"}, "Tauc gap": {"bar": "missed, with an error in a change of 23%, against a bar of 9% and 39% for predicting no change", "least_change_taken_as_resolved": "26%"}, "mean bond length": {"bar": "missed, with an error in a change of 2.7% among films, against a bar of 2% and 22% for predicting no change", "least_change_taken_as_resolved": "4%"}, "mean coordination number": {"bar": "missed, with an error in a change of 13% (15% among films), against a bar of 10% and 69% for predicting no change", "least_change_taken_as_resolved": "17%"}}}, "atoms_in_the_cell": {"Mg": 10, "O": 64, "Si": 23, "Ti": 4}, "density_g_per_cm3": 2.657, "youngs_modulus_gpa": 79.538, "mean_coordination": 4.243, "mean_bond_length_angstrom": 1.773, "formation_energy_ev_per_atom": -3.01, "static_dielectric_constant": 6.842, "refractive_index": 1.609, "tauc_gap_ev": 5.273, "bulk_modulus_gpa": 56.127, "shear_modulus_gpa": 31.467, "electronic_dielectric_constant": 2.541, "hse06_gap_between_levels_at_gamma_ev": 4.331, "failures": [], "structure_from_the_learned_potential": {"cubic_cell_side_angstrom": 10.977, "positions_angstrom": {"Mg": [[0.734, 8.514, 2.173], [5.423, 8.196, 9.431], [3.033, 8.32, 7.42], [0.625, 4.005, 10.642], [3.282, 3.89, 5.518], [2.134, 6.456, 4.699], [0.58, 8.297, 9.446], [4.319, 8.344, 1.484], [8.091, 6.265, 6.854], [9.177, 4.286, 8.788]], "O": [[9.058, 4.599, 6.653], [2.866, 10.701, 4.343], [2.159, 1.792, 5.817], [0.128, 0.598, 10.039], [7.311, 1.997, 6.508], [2.891, 8.256, 5.301], [4.67, 3.294, 7.27], [6.807, 7.705, 2.601], [7.587, 6.915, 0.255], [7.647, 8.535, 9.193], [2.397, 4.685, 3.817], [6.306, 0.809, 8.677], [9.004, 1.019, 2.708], [10.728, 9.343, 5.868], [4.115, 2.198, 4.47], [10.178, 9.589, 3.275], [5.721, 4.518, 0.374], [4.426, 0.689, 2.423], [2.426, 3.047, 10.3], [3.432, 5.36, 1.38], [10.144, 4.775, 4.119], [0.387, 0.332, 1.749], [9.359, 6.589, 2.109], [10.01, 7.491, 10.216], [0.516, 5.603, 6.227], [4.976, 9.799, 0.466], [1.514, 9.521, 7.974], [5.575, 3.167, 2.654], [3.435, 1.499, 8.829], [4.851, 7.329, 7.611], [2.412, 0.401, 0.162], [4.915, 9.089, 3.585], [4.744, 7.094, 10.976], [2.674, 8.654, 2.626], [10.929, 3.018, 5.897], [8.531, 8.116, 6.706], [4.702, 1.515, 0.066], [0.092, 0.924, 4.304], [8.815, 0.774, 0.098], [8.296, 6.059, 8.805], [6.743, 0.442, 1.511], [5.987, 7.378, 5.181], [7.82, 10.451, 7.185], [2.987, 2.857, 2.107], [8.978, 1.353, 8.527], [0.147, 0.641, 6.964], [3.976, 5.015, 9.595], [6.368, 5.365, 6.547], [0.627, 6.961, 3.407], [7.245, 3.589, 8.696], [4.301, 9.614, 8.624], [1.722, 6.959, 8.222], [0.952, 4.502, 1.469], [4.411, 0.323, 6.339], [7.72, 2.878, 1.228], [7.543, 9.401, 4.445], [0.906, 9.22, 0.262], [9.985, 3.03, 10.187], [9.218, 7.074, 4.571], [0.157, 4.916, 8.889], [9.995, 9.563, 8.36], [7.221, 5.189, 2.346], [2.259, 4.32, 7.483], [3.862, 5.752, 5.675]], "Si": [[5.214, 0.268, 1.045], [6.347, 8.41, 4.012], [4.279, 2.238, 2.828], [10.341, 4.49, 5.708], [5.162, 6.466, 6.286], [4.45, 5.508, 0.111], [7.753, 6.621, 1.827], [3.175, 1.618, 10.469], [0.9, 10.824, 0.283], [0.534, 1.557, 5.71], [8.072, 1.308, 1.412], [7.625, 0.994, 7.729], [3.301, 9.157, 4.034], [10.167, 6.269, 3.482], [0.19, 10.029, 7.268], [1.138, 5.536, 7.798], [3.418, 0.921, 5.248], [8.512, 7.186, 9.91], [2.34, 4.392, 2.216], [9.731, 1.478, 9.952], [6.554, 3.919, 1.615], [10.376, 0.219, 3.022], [8.465, 9.172, 7.908]], "Ti": [[6.551, 3.569, 7.177], [4.667, 0.258, 8.141], [9.243, 8.825, 4.921], [3.458, 3.608, 8.621]]}}, "structure_relaxed_by_dft": {"cubic_cell_side_angstrom": 10.956, "positions_angstrom": {"Mg": [[0.722, 8.488, 2.163], [5.419, 8.191, 9.428], [3.042, 8.311, 7.411], [0.62, 4.002, 10.617], [3.271, 3.882, 5.509], [2.143, 6.446, 4.688], [0.603, 8.267, 9.436], [4.279, 8.346, 1.464], [8.079, 6.248, 6.858], [9.156, 4.264, 8.77]], "O": [[9.037, 4.588, 6.645], [2.842, 10.687, 4.327], [2.165, 1.783, 5.831], [0.138, 0.596, 10.017], [7.304, 1.993, 6.471], [2.898, 8.243, 5.299], [4.657, 3.267, 7.228], [6.805, 7.707, 2.605], [7.562, 6.909, 0.26], [7.63, 8.518, 9.18], [2.391, 4.669, 3.815], [6.294, 0.814, 8.656], [8.993, 1.027, 2.71], [10.721, 9.318, 5.866], [4.103, 2.192, 4.457], [10.165, 9.571, 3.271], [5.712, 4.517, 0.358], [4.404, 0.68, 2.398], [2.417, 3.048, 10.28], [3.416, 5.336, 1.374], [10.125, 4.751, 4.107], [0.398, 0.343, 1.748], [9.341, 6.563, 2.101], [9.998, 7.484, 10.211], [0.513, 5.602, 6.213], [4.978, 9.776, 0.44], [1.525, 9.503, 7.973], [5.544, 3.164, 2.637], [3.415, 1.496, 8.801], [4.856, 7.325, 7.608], [2.424, 0.394, 0.163], [4.904, 9.093, 3.573], [4.707, 7.086, 10.953], [2.66, 8.628, 2.62], [10.919, 3.016, 5.909], [8.518, 8.095, 6.697], [4.707, 1.519, 0.045], [0.097, 0.925, 4.31], [8.798, 0.765, 0.095], [8.277, 6.038, 8.804], [6.732, 0.436, 1.517], [5.966, 7.378, 5.17], [7.809, 10.434, 7.166], [2.954, 2.836, 2.095], [8.966, 1.362, 8.503], [0.144, 0.644, 6.974], [3.952, 5.007, 9.566], [6.362, 5.362, 6.534], [0.636, 6.943, 3.406], [7.217, 3.568, 8.667], [4.283, 9.6, 8.622], [1.737, 6.94, 8.214], [0.926, 4.503, 1.468], [4.417, 0.301, 6.316], [7.702, 2.876, 1.225], [7.538, 9.398, 4.452], [0.914, 9.195, 0.266], [9.962, 3.027, 10.176], [9.205, 7.054, 4.561], [0.153, 4.904, 8.864], [9.977, 9.545, 8.354], [7.186, 5.187, 2.354], [2.255, 4.303, 7.452], [3.85, 5.742, 5.676]], "Si": [[5.211, 0.268, 1.029], [6.336, 8.415, 4.008], [4.254, 2.227, 2.814], [10.322, 4.48, 5.697], [5.156, 6.461, 6.278], [4.431, 5.495, 0.105], [7.734, 6.614, 1.831], [3.17, 1.62, 10.447], [0.91, 10.802, 0.286], [0.539, 1.555, 5.718], [8.059, 1.306, 1.412], [7.612, 1.001, 7.706], [3.291, 9.145, 4.025], [10.155, 6.244, 3.47], [0.197, 10.009, 7.269], [1.142, 5.522, 7.778], [3.415, 0.914, 5.239], [8.497, 7.175, 9.902], [2.318, 4.377, 2.213], [9.717, 1.473, 9.931], [6.534, 3.916, 1.608], [10.364, 0.226, 3.022], [8.451, 9.156, 7.896]], "Ti": [[6.534, 3.561, 7.137], [4.657, 0.256, 8.123], [9.233, 8.804, 4.915], [3.456, 3.594, 8.591]]}}, "run_times": ["melt and quench on the learned potential PET-MAD-S 1.6 (with VASP's single points, to correct its pressure), 6 runs (101 atoms): 3,613 to 4,026 s each on 4 vCPUs (Intel Xeon).", "r²SCAN+rVV10 relaxation in VASP, 6 runs (101 atoms): 296 to 622 s each on 16 vCPUs (AMD EPYC, Intel Xeon).", "r²SCAN response to a field in VASP, 4 runs (101 atoms): 1,320 to 2,989 s each on 16 vCPUs (AMD EPYC).", "r²SCAN+rVV10 force constants in VASP, 4 runs (101 atoms): 428 to 834 s each on 16 vCPUs (AMD EPYC).", "r²SCAN+rVV10 elastic constants in VASP, 5 runs (101 atoms): 759 to 2,054 s each on 16 vCPUs (AMD EPYC, Intel Xeon).", "HSE06 levels in VASP, 4 runs (101 atoms): 115 to 197 s each on 16 vCPUs (AMD EPYC, Intel Xeon).", "r²SCAN optical spectrum in VASP, 4 runs (101 atoms): 465 to 563 s each on 16 vCPUs (AMD EPYC, Intel Xeon).", "r²SCAN+rVV10 elastic constants in VASP, with no result: 1,177 s on 16 vCPUs (AMD EPYC)."]}